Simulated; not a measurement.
{"formula": "La2Ni2In", "space_group": "P4/mbm", "property": "orbital make-up of the electronic states", "method": {"name": "r²SCAN, with Löwdin's projections of the states", "program": "our DFT code", "known_error": "In our tests on 61 crystals, our DFT code and VASP agreed within 0.05 eV on a centre and 1 point on a share nine times in ten, but another choice of orbitals often changes a share by 10 to 60% of itself, and typically moves a centre by 0.1 eV, or by 0.3 for an early metal's d and 0.7 for a metal's p."}, "notes": ["Our DFT code projects the states on free atoms' orbitals, made orthogonal by Löwdin's method, and our own script averages over energy, so counts and shares are approximate.", "A shell's centre is the mean energy of the middle 80% of its filled states, over all its element's atoms, and its marks are the means around their 10% and 90% points. Its count includes its share of the bonds, so a formally empty shell has one too.", "Energies are from the Fermi level, and states are counted down to −12 eV, or −17 for La 5d, In 5s and In 5p. A shell may have gaps between its marks, so its centre is a mean and needn't be a level. Weight in a distant band can pull a mark far out, and the centre too.", "Densities of states are of both spins, and are converged to about 5%, except beside narrow peaks and in dips. Those at the Fermi level are averaged over about 0.1 eV, so beside a steep edge they take in its tail.", "The rest of the states lies in shells that aren't named, such as most elements' outer s, or in no orbital, as between the atoms. Most metals' empty p shells aren't projected on, so their neighbours' counts and shares take in part of that weight.", "The d shell of La is wide enough to take in part of the neighbours' states, so its weight in the filled states and at the Fermi level can be too high.", "The f shell of La is empty in the free atom, so its count is mixed in from other states, and its weight in the filled states and at the Fermi level depends much on the projection.", "These states are calculated without spin–orbit coupling, which would split In 5p.", "The remaining notes are on the crystal's structure and ground state.", "A real form can lie above another if it is made at high pressure or temperature. DFT can also misrank two forms, as r²SCAN puts rutile above anatase, and hcp Co above bcc."], "structure": {"cell": {"a": 7.615, "c": 3.889}, "sites": [["La", "4g", 0.178, 0.678, 0], ["Ni", "4h", 0.3835, 0.8835, 0.5], ["In", "2b", 0, 0, 0.5]], "relaxed_in": "r²SCAN", "starting_structure": "a calculated one from the Materials Project"}, "values": {"filled_shells": {"La 5d": {"electrons_per_atom": 2.3, "centre_eV": -2.11, "lower_mark_eV": -4.6, "upper_mark_eV": -0.4}, "La 4f": {"electrons_per_atom": 0.2, "centre_eV": -1.37, "lower_mark_eV": -2.6, "upper_mark_eV": -0.2}, "Ni 3d": {"electrons_per_atom": 8.9, "centre_eV": -1.66, "lower_mark_eV": -2.4, "upper_mark_eV": -0.9}, "In 5s": {"electrons_per_atom": 1.2, "centre_eV": -5.58, "lower_mark_eV": -6.3, "upper_mark_eV": -2.9}, "In 5p": {"electrons_per_atom": 2.1, "centre_eV": -1.89, "lower_mark_eV": -4.7, "upper_mark_eV": -0.3}}, "states_at_the_fermi_level_per_eV_per_atom": 0.68, "mean_states_per_eV_per_atom_in_ranges_from_the_fermi_level": {"−1.5 to 0 eV": 1.31, "−0.3 to 0 eV": 0.74, "0 to 0.3 eV": 0.65, "0 to 1.5 eV": 0.74}, "shares_at_the_fermi_level_percent": {"La 5d": 38, "Ni 3d": 23, "In 5p": 19, "La 4f": 6, "In 5s": 1, "the rest": 13}, "states_at_the_fermi_level_per_eV_per_atom_of_its_element": {"La 5d": 0.64, "La 4f": 0.097, "Ni 3d": 0.39, "In 5s": 0.044, "In 5p": 0.64}}, "ground_state": {"method": "r²SCAN", "program": "our DFT code", "energy_above_hull_meV_per_atom": 16, "magnetic_order": "none"}, "notes_on_the_results": {"notes": ["Within 1.5 eV of the Fermi level the density of states, per eV and atom and averaged over about 0.1 eV, is highest (3.28) at −1.25 eV. It stays above half of that from −1.43 to −1.07 eV. Within 1.5 eV of the Fermi level it is lowest (0.56) at +0.75 eV.", "The remaining notes are on the crystal's structure and ground state.", "The crystal lies 16 meV per atom above another structure of this formula, one built by analogy with a form of Sm₂Ni₂In, in space group Cmmm."]}, "run_times": {"this_property": ["Our DFT code, r²SCAN single point with density of states (10 atoms, 225 k-points, 1,377-point k-mesh for the density of states): 21 s on 16 vCPUs (AMD EPYC)."]}}